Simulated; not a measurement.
{"formula": "NiPd2O2(SeO4)", "space_group": "C2/c", "property": "magnetic ordering temperature, exchange couplings and magnons", "method": {"name": "r²SCAN+U (U = 2.4 eV on Ni) fit to collinear orders' energies, with a classical Monte Carlo", "program": "The DFT code and UppASD 6.0.2", "known_error": "On oxides and fluorides with a U it was mostly too low, and came within a quarter of the measured ordering temperature for 7 of 9 in our first test but only 1 of 11 in a second, where it gave 0.1 to 2 times the measured one, and it was far too high for a ferromagnetic iodide."}, "notes": ["These values belong to the calculated collinear order, which may well not be the real one, and another order would have others.", "The couplings are from the energies of collinear orders, with the relaxed crystal held. 15 runs were made, in cells of up to 40 atoms. The k-meshes have 40 to 80 points.", "The Curie–Weiss temperature is much rougher than an ordering temperature, and can have the wrong sign where couplings compete.", "A coupling's neighbours are the number of such pairs that an atom of its first site has, on average.", "With the same couplings, quantum spins S would have mean-field and Curie–Weiss temperatures (S + 1)/S times as large as these classical ones.", "With a U the couplings and magnons may still be too strong. Classical spins order too low, which can hide that in the temperature.", "The remaining notes are on the crystal's structure and ground state.", "In our tests on oxides of divalent Mn or Ni, the gap in r²SCAN with a U was mostly too narrow, by up to 1.8 eV.", "r²SCAN+U can choose the wrong magnetic order, or give one to a crystal that really has none."], "caution": "Some of these results are doubtful; see the notes after them.", "values": {"neel_temperature_K": null, "mean_field_temperature_K": 21, "curie_weiss_temperature_K": -20, "model_keeps_the_order": null, "magnon_bandwidth_meV": null, "mean_spins_with_what_they_induce_μB": {"Ni": 2.0}, "chief_couplings": [{"pair": "Ni–Ni", "distance_Å": 5.36, "neighbours": 2, "spins": "opposed", "J_meV": -1.94}, {"pair": "Ni–Ni", "distance_Å": 6.42, "neighbours": 2, "spins": "opposed", "J_meV": -0.81}, {"pair": "Ni–Ni", "distance_Å": 7.18, "neighbours": 4, "spins": "half opposed", "J_meV": 0.09}]}, "structure": {"cell": {"a": 12.519, "b": 7.043, "c": 5.358, "beta": 105.96}, "sites": [["Ni", "4e", 0, 0.1075, 0.25], ["Pd", "8f", 0.2474, 0.3236, 0.2208], ["Se", "4e", 0, 0.6885, 0.25], ["O", "8f", 0.0827, 0.1321, 0.6528], ["O", "8f", 0.0858, 0.2862, 0.1046], ["O", "8f", 0.22, 0.419, 0.5767]], "relaxed_in": "r²SCAN+U (U = 2.4 eV on Ni)", "starting_structure": "a calculated one from the Alexandria database"}, "ground_state": {"method": "r²SCAN+U", "program": "dft", "energy_above_hull_meV_per_atom": 116, "magnetic_order": "antiferromagnetic"}, "notes_on_the_results": {"notes": ["They are fitted to E = −Σ J e·e over pairs of unit vectors, so a positive J favours parallel spins. There are 6 couplings, out to 7.2 Å, which take in those of longer bonds. Of the couplings, 3 are too small to tell from none, and taken as none. The fit misses the energies by 0.09 meV per spin, where those energies span 5.6 meV per spin. So large a misfit could hide weak couplings that matter, so the results are rough.", "All of one atom's couplings add up to: Ni +5.50 meV. In such a sum each counts as positive where it favours this order. In the model, parallel spins lie 5.3 meV per spin above this order, with the structure held.", "Cooled in UppASD, the model ends in a spiral or canted state, 0.02 meV per spin below this order. That gain is 0.6% of the cooled state's energy. In that state the Ni–Ni pairs at 7.18 Å that are opposed in this order have a mean cosine of +0.20, and the Ni–Ni pairs at 7.18 Å that are parallel in this order have a mean cosine of +0.17. The gain is under twice what the fit misses its own energies by, so it doesn't show which state is really lower.", "In a classical Monte Carlo (UppASD) the cooled state orders at 9.6 K, against 21 K in mean field. Since that state isn't the collinear order that was calculated, only the mean-field figure, which is nearly the same for both, is given as a value. In one direction the order has next to no stiffness, so the Monte Carlo's figure depends much on the shape of the sample that was simulated, and isn't given as a value."]}, "run_times": {"this_property": ["r²SCAN+U single point, 15 runs (spin-polarised): from 13 s (20 atoms, 80 k-points) to 56 s (40 atoms, 48 k-points) on 16 vCPUs (AMD EPYC), summing to 8.5 min.", "UppASD, classical Heisenberg Monte Carlo temperature scan with the model's ground state (4 spins and 16 couplings per cell, supercells of some thousands of spins): 52 s on 16 vCPUs (AMD EPYC).", "Together these used 2.5 vCPU-hours."]}}